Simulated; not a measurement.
{"formula": "AgNiAuO4", "space_group": "Imma", "property": "lattice thermal conductivity", "of": {"temperature_K": 600}, "method": {"name": "the phonons' Boltzmann equation with three-phonon, four-phonon and isotope scattering but none by electrons or spins, and wave-like tunnelling between branches, on forces from r²SCAN+U", "program": "The DFT code, phono3py 4.13 and FourPhonon 1.3, with our own scripts for the force constants", "known_error": "In our tests near 300 K, some in PBEsol, crystals that were too anharmonic for this method or had imaginary modes came out at 0.3 to 4 times the measured value."}, "notes": ["The crystal is taken as perfectly ordered, and any mixing of its elements on one kind of site, as in a solid solution, would usually lower the conductivity, and greatly if their masses differ widely.", "The forces are those of the ferromagnetic state that was calculated, at 0 K. Heat that the spins carry is left out, and so is their scattering of phonons. That scattering would lower the lattice's part, above all where the spins are disordered. In r²SCAN+U the crystal has no gap, or one of under 0.1 eV. Heat that electrons carry, which is most of a good metal's, is left out, and so is their scattering of phonons. In our test, InAs, InSb and black phosphorus, whose calculated gaps are under 0.1 eV, came within 13% of their measured conductivities. Cu, TiC and θ-TaN came within 15% of the lattice's part in published calculations that have that scattering, but W was 4 times as high. Al was about 2 to 3.5 times as high as published even without it. TiN, HfN, TaC and NbC, which were checked for their high values, were 4 to 9 times as high as published lattice parts.", "The supercells' electrons are smeared by 0.2 eV, which weakens any anomaly that comes from the Fermi surface.", "Wavevectors q are in the reciprocal axes of the conventional cell.", "The values leave out spin–orbit coupling.", "The remaining notes are on the crystal's structure and ground state.", "r²SCAN+U can choose the wrong magnetic order, or give one to a crystal that really has none."], "caution": "Some of these results are doubtful; see the notes after them.", "structure": {"cell": {"a": 6.031, "b": 6.475, "c": 8.878}, "sites": [["Ag", "4e", 0, 0.25, 0.6519], ["Ni", "4c", 0.25, 0.25, 0.25], ["Au", "4a", 0, 0, 0], ["O", "8h", 0, 0.044, 0.2255], ["O", "8i", 0.214, 0.25, 0.008]], "relaxed_in": "r²SCAN+U (U = 2.4 eV on Ni)", "starting_structure": "a calculated one from the Alexandria database"}, "values": {"conductivity_W_per_m_K": null}, "ground_state": {"method": "r²SCAN+U", "program": "dft", "energy_above_hull_meV_per_atom": 120, "magnetic_order": "ferromagnetic", "kind_of_order_is_decided_in_this_method": false}, "notes_on_the_results": {"notes": ["The conductivity isn't settled, since at 600 K the calculated widths of its phonons are on average 13.3% of their frequencies, and we trust this perturbation theory only up to 8%. The fitted force constants give no imaginary phonon.", "The solution itself came to 1.31 W/(m K), as a mean over directions. That and the figures below may be far off, and count as no values. In our tests, crystals that were too anharmonic mostly came out at 0.4 to 0.9 times their measured conductivities, but CuI at 4 times. The force constants were fitted to the forces in 100 randomly displaced supercells, without the long-range forces of Born charges, which need a gap.", "By direction, the solution came to 1.26 W/(m K) along a, 1.49 along b and 1.19 along c.", "The heat capacity is 3.16 MJ/(m³ K). In displacements as large as classical thermal motion's, the cubic forces are 26% of the harmonic ones. The strongest bonds set that figure, which says little of a loosely held atom. Over all the modes, most of which carry little heat, the phonons' widths are on average 13.3% of their frequencies. Four-phonon collisions make 12% of the scattering of those that carry the heat.", "Half of the heat is carried by phonons below 45 cm⁻¹, and nine tenths below 229, in a spectrum that reaches 577. Half is carried by free paths of over 6.6 nm, in modes that hold 0.69% of the heat capacity. Half is carried by phonons that are faster than 1.9 km/s, and half by those that live longer than 2.7 ps. These medians follow whichever modes still carry the heat, so more scattering can raise them.", "By frequency, in steps of 50 cm⁻¹ from zero, the shares of the heat are 56, 19, 8, 5, 2, 2, 2 and 2%, with 4% above 400. By branch, counted from the lowest at each wavevector, the first 6 carry 20, 22, 27, 2, 2 and 1%, and the other 36 together 25%.", "These are the 8 modes with the largest shares of the heat on this mesh of 630 wavevectors, each with its number of equivalent wavevectors, its frequency, speed and lifetime, and their joint share: branch 3 at q = (0, 0, 1/5), ×2, 32 cm⁻¹, 4.2 km/s, 18 ps, 5.5%; branch 3 at q = (1/9, 0, 0), ×2, 26 cm⁻¹, 4.1 km/s, 22 ps, 5.0%; branch 2 at q = (0, 0, 1/5), ×2, 19 cm⁻¹, 2.4 km/s, 27 ps, 2.8%; branch 3 at q = (1/9, 1/7, 0), ×4, 45 cm⁻¹, 4.8 km/s, 4.0 ps, 2.5%; branch 3 at q = (0, 1/7, 1/5), ×4, 52 cm⁻¹, 4.7 km/s, 3.5 ps, 2.3%; branch 3 at q = (1/9, 0, 1/5), ×4, 40 cm⁻¹, 3.6 km/s, 5.8 ps, 2.2%; branch 1 at q = (1/9, 0, 1/5), ×4, 16 cm⁻¹, 1.7 km/s, 25 ps, 2.1%; branch 3 at q = (1/9, 1/7, 1/5), ×8, 55 cm⁻¹, 4.0 km/s, 2.5 ps, 2.0%. The modes nearest Γ also stand for the longer waves that the mesh misses, so their shares, and those of the lowest frequencies, depend on the mesh.", "It would be 10% higher without four-phonon scattering, the same with one isotope of each element, and 1% lower by relaxation times, which treat every collision as resisting the flow. Tunnelling between modes gives 34% of it, or 0.45 W/(m K), which is left out of the shares of the heat above. Our own correction for the longest sound waves, which phono3py's mesh samples poorly, gives 10% of the conductivity. In grains of 100 nm, whose walls scatter every phonon, it is 1.18 W/(m K), or 90% as much. That includes 0.45 W/(m K) of tunnelling, which was calculated again with the walls' scattering added to the modes' widths. Of the heat in those grains, tunnelling aside, half is carried below 52 cm⁻¹ and nine tenths below 269, and the lowest three branches carry 64%. With tunnelling, the conductivity within such a grain is 1.12 W/(m K) along a, 1.40 along b and 1.01 along c. Tunnelling isn't calculated again for the mean values without four-phonon scattering and with one isotope of each element, but is held at 0.45 W/(m K).", "By the fitted force constants, the lowest optical mode at Γ is 78 cm⁻¹, moving the atoms mostly along a, with 95% of its kinetic energy on Ag; and the lowest mode of the waves that double the cell, at q = (1/2, 0, 1/2), is 34 cm⁻¹, with 47% of its kinetic energy on Au, 34% on Ag and 13% on O. Under 40 cm⁻¹ the fit can be off by tens of cm⁻¹, and can hide a weak instability. A mode can be low because its atoms are heavy, so these shares needn't show which atom is held most loosely.", "At 600 K its phonons are strongly damped. Heat then also shifts their frequencies, which is left out, and can change the value by a third or more.", "A separate calculation of its harmonic spectrum, by frozen waves, found no imaginary mode at its own wavevectors.", "The remaining notes are on the crystal's structure and ground state.", "The magnetic order is undecided, since the lowest states are too close to rank with confidence.", "The crystal comes out as a metal with its U, which suits insulators: a U favours moments, and an order of charges or orbitals that would open a gap can be missed."]}, "run_times": {"this_property": ["Drawing of randomly displaced supercells: 3 s on 4 vCPUs (AMD EPYC).", "r²SCAN+U single point, 104 runs (spin-polarised): from 61 s (42 atoms, 36 k-points) to 13 min (56 atoms, 36 k-points) on 16 vCPUs, summing to 4.4 h.", "phono3py and FourPhonon, phonon Boltzmann transport with three-phonon scattering and randomly sampled four-phonon processes, after a fit of force constants to given forces (14 atoms, 630 three-phonon q-points): 4.3 min on 16 vCPUs (AMD EPYC).", "Together these used 71 vCPU-hours."]}}